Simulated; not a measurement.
{"property": "capture of carriers at a defect's level", "host": "In₀.₅Ga₀.₅As, with In and Ga in alternate (001) planes (the real alloy is mostly random)", "formula": "InGaAs2", "space_group": "P-4m2", "defect": "Cr on a site of Ga", "symbol": "Cr_Ga", "level": "(0/-1)", "series": ["Capture at the levels of Cr_Ga in In₀.₅Ga₀.₅As, with In and Ga in alternate (001) planes (the real alloy is mostly random)", "Capture at the (0/-1) level of Cr_Ga in In₀.₅Ga₀.₅As, with In and Ga in alternate (001) planes (the real alloy is mostly random), alone and with a neighbouring defect", "Capture at the (0/-1) level of defects on a site of Ga in In₀.₅Ga₀.₅As, with In and Ga in alternate (001) planes (the real alloy is mostly random)", "Capture at the (0/-1) level of Cr on a cation's site, in several hosts"], "method": "Every value is calculated by DFT, and not measured, in our plane-wave PAW DFT code. Each is under its method's name: the screened hybrid HSE06; DD-r²SCAN, which is r²SCAN with a share of 1/ε∞ = 0.086 of unscreened exact exchange; the middle-range hybrid HISS; or plain r²SCAN, whose gap is too narrow. The cell has 216 sites, on r²SCAN's lattice, with one mean-value k-point and smooth cutoffs centred on 390 eV (HSE06 and HISS) and 480 eV (DD-r²SCAN and r²SCAN). The defect's runs and the band edges take large frozen cores for As. Each charge's start came from a search of many sites, shapes and spins in r²SCAN and HSE06. HSE06 relaxed those starts. To find two states that a downhill path joins, one charge's structure is then given the other charge and relaxed. Each method relaxed both states at those spins, and followed each along the line through the minima, with closed shells kept unpolarised. Lower electronic states were searched for at both minima's structures, and not at the other points. The points take a looser SCF tolerance than the default, which moved a test's energy by under 0.2 meV. Where the carrier leaves its orbital on the defect, the difference of the two curves is extended as a straight line. Levels have Kumagai and Oba's correction (Phys. Rev. B 89, 195205), and count from that method's own band edges. The ions beyond the cell are added, as a second vibration that a point charge displaces, to the relaxation energies, Huang–Rhys factors, light, barriers and cross-sections. Cross-sections follow Alkauskas, Yan and Van de Walle (Phys. Rev. B 90, 075202), on each method's anharmonic curves. All take HSE06's electron–phonon coupling with the bands within 26 meV of the edge, uncorrected for the cell's charge, and a point charge's Sommerfeld factor at HSE06's harmonic mean mass. That analysis is by our own code. There is no spin–orbit coupling, dispersion term, vibrational entropy or narrowing of the gap by vibrations.", "lab_check": {"result": "This kind missed most of the marks that were set before it was compared with measurements. Only its levels passed. The figures are HSE06's, mostly for Si, Ge and GaN, and no gate oxide or silicon nitride was checked.", "levels": "Passed in HSE06 and DD-r²SCAN, and missed in the other two. 55 of 57 were found, and missed by 0.13 eV on average (10% of the gap), and by up to 0.67. DD-r²SCAN's missed by 0.13, HISS's by 0.18 and r²SCAN's by 0.28. Differences within a host missed by 0.14 eV, which is 90% of their mean size, though those over 0.2 eV had the right sign in 93% of pairs. The only three in oxides (Ga₂O₃ and ZnO) were all about 0.4 eV too shallow (34 to 71% of their depth). HSE06's gaps of GaN and AlN are 8% too narrow, and the other hybrids' 5 to 16% too wide. Oxides' gaps may be further off.", "relaxation_energies": "Missed. 20 were too large by 0.17 eV on average (53% of the measured mean), as an offset and not a factor, and the other hybrids' were larger still. In GaN about 0.07 eV of that comes from how the measured ones are defined. Changes within a host were good to 28%, and those over 0.1 eV had the right sign in 96% of pairs. Ten phonon energies were 37% too low, largely as they leave out the ions beyond the cell.", "light": "Missed. All 16 energies were too low, by 0.45 eV on average (17%; DD-r²SCAN's missed by 12% and HISS's by 11%) and by up to 1.3 in ZnO, though changes over 0.2 eV within a host all had the right sign. Ten widths in GaN were within 11% on average, but their order was unreliable.", "cross_sections": "Missed badly. 30 of 44 got a value. The 16 that release under three times their relaxation energy were off by a median factor of 10, and by up to 10⁵. The other 14 were off by a median factor of about 6,000, and by up to 10¹⁰ or more, nearly all too low, as were all 7 at attractive centres.", "barriers": "Missed. The cross-sections' own had a value for only 11, which missed by 0.02 eV on average, or as much as their size. Of the 16 classical barriers on the curves, 8 were under 0.1 eV, and the rest were 0.12 to 2.3 eV. So a high barrier or a small cross-section here doesn't show that the real capture is slow."}, "known_error": "A random sample, of 69 levels of 25 defects, was repeated in HSE06 in a cell about twice as large, at one k-point. In gaps over 2 eV the levels moved by 0.3% of the gap on average, the relaxation energies by 1.5% of their mean and the barriers by 5% of theirs. In narrower gaps those were 1.3%, 7% and 27%, the last mostly in a few cases. Cross-sections typically moved under twofold, but at worst by over 10⁵ (in Ge). By the later, fuller set of those repeats, about one in nine distances between the minima, and one in seven Huang–Rhys factors, moved by 10% or more. Searching 26 crossings in all coordinates changed their barriers by about 20% of their mean, and lowered 5 by over 0.1 eV. In a small cell, VASP's HSE06 repeated 172 sums of the two relaxation energies to 0.3% of their mean in the wider gaps, and to 0.5% in the narrower. In one more it ended in another electronic state, and was 55% higher. A barrier that rests on an extended curve is rough. Searching 47 defects again, with three times the random moves, found a state that was over 0.1 eV lower at 5 of their 154 stable charges (3%), all in oxides.", "definitions": "Q is the mass-weighted distance along the straight line from the higher charge's minimum (x = 0) to the lower's (x = 1). A charge's relaxation energy is its energy at the other's structure above its own minimum. Its phonon energy is from the cell's curvature along Q about that minimum, and its Huang–Rhys factor counts the phonons in its relaxation. A barrier on the curves is the least classical energy at which the two states meet, with the carrier at its band's edge. Tunnelling or a crossing off the line can make a real activation energy far lower, and a repulsive centre's field adds to it. Marcus's is (released − λ)²/4λ, for the mean relaxation energy λ, where the two are within twofold. A capture is inverted if it releases more than the final charge's relaxation energy. Light's energies are vertical ones, between the level and that band's edge. They're given where they lie in the gap and both charges keep the carrier on the defect, and don't show that it glows. A width is at half height, for a Gaussian. It takes one vibration along the line for all those in the cell, and so is narrower than they would give wherever soft and stiff ones both take part. A cross-section is for direct capture by many phonons alone, into one final structure, and is the coefficient over √(3kT/m), with the density-of-states mass. It leaves out capture through excited or hydrogen-like states, other vibrations, Auger capture and light, so a real one can be far larger. The carrier is taken to be in its band, though many oxides trap holes by themselves. A host's atom between the sites, with an empty site beside it, has sometimes just swung aside by about 1 Å, with its bonds whole. A small v is a vacancy.", "notes_with_values_in_HSE06_unless_they_name_another_method": ["Some of these results are doubtful; see the notes after them."], "band_gap_eV": {"HSE06": 0.63, "DD-r²SCAN": 0.65, "HISS": 0.95, "r²SCAN": 0.3}, "level_above_valence_band_eV": {"HSE06": 0.39, "DD-r²SCAN": 0.53, "HISS": 0.28, "r²SCAN": 0.47}, "distance_between_the_minima_u½Å": {"HSE06": 2.97, "DD-r²SCAN": 2.88, "HISS": 2.72, "r²SCAN": 2.85}, "longest_move_of_an_atom_Å": {"HSE06": 0.13, "DD-r²SCAN": 0.13, "HISS": 0.12, "r²SCAN": 0.13}, "part_of_each_relaxation_energy_from_ions_beyond_the_cell_eV": 0.02, "states": [{"charge": 0, "net_spin_μB": 3, "structure_in_HSE06": "One Cr lies on a 4-fold site of Ga, with 4 As at 2.47 to 2.51 Å.", "relaxation_is_a_rough_one_from_an_extended_curve_in": "HISS", "relaxation_energy_eV": {"HSE06": 0.15, "DD-r²SCAN": 0.15, "HISS": 0.15, "r²SCAN": 0.13}, "phonon_energy_meV": {"HSE06": 11, "DD-r²SCAN": 11, "HISS": 13, "r²SCAN": 11}, "Huang_Rhys_factor": {"HSE06": 12.0, "DD-r²SCAN": 12.0, "HISS": 11.0, "r²SCAN": 11.0}}, {"charge": -1, "net_spin_μB": 4, "structure_in_HSE06": "One Cr lies on a 4-fold site of Ga, with 4 As at 2.52 to 2.54 Å.", "relaxation_energy_eV": {"HSE06": 0.15, "DD-r²SCAN": 0.14, "HISS": 0.16, "r²SCAN": 0.13}, "phonon_energy_meV": {"HSE06": 11, "DD-r²SCAN": 11, "HISS": 13, "r²SCAN": 11}, "Huang_Rhys_factor": {"HSE06": 12.0, "DD-r²SCAN": 11.0, "HISS": 12.0, "r²SCAN": 11.0}}], "electron_capture": {"reaction": "Cr_Ga(0) + e⁻ → Cr_Ga(-1)", "centre": "neutral", "energy_released_eV": {"HSE06": 0.24, "DD-r²SCAN": 0.12, "HISS": 0.66, "r²SCAN": -0.17}, "barrier_rests_on_an_extended_curve_in": "r²SCAN", "barrier_on_the_curves_eV": {"HSE06": 0.01, "DD-r²SCAN": 0.0, "HISS": 0.49, "r²SCAN": 0.18}, "Marcus's_barrier_eV": {"HSE06": 0.01, "DD-r²SCAN": 0.0, "HISS": 0.42, "r²SCAN": 0.18}, "emitted_light_eV": {"HSE06": 0.09, "HISS": 0.5}, "its_width_at_0_K_eV": {"HISS": 0.11}, "absorbed_light_that_frees_the_carrier_eV": {"HSE06": 0.39, "DD-r²SCAN": 0.27}, "doubts_on_the_cross_section": "The coupling along the line is very weak, as it is where symmetry forbids it, so other vibrations, or a band just past the edge, may carry the capture.", "direct_multiphonon_cross_section_at_300_K_cm²": {"HSE06": 1.8e-22, "DD-r²SCAN": 1.5e-22, "HISS": "under 1e-24"}, "in_HSE06": {"coupling_eV_per_u½Å": 0.0, "coupling_taken_at": "Cr_Ga(-1)", "Sommerfeld_factor_at_300_K": 1.0, "coefficient_at_300_K_cm³_per_s": 1.1e-14, "cross_section_cm²": {"150 K": 2.1e-22, "450 K": 1.5e-22}, "its_activation_energy_near_300_K_eV": -0.01}}, "hole_capture": {"reaction": "Cr_Ga(-1) + h⁺ → Cr_Ga(0)", "centre": "attractive", "energy_released_eV": {"HSE06": 0.39, "DD-r²SCAN": 0.53, "HISS": 0.28, "r²SCAN": 0.47}, "barrier_rests_on_an_extended_curve_in": "HSE06, DD-r²SCAN, HISS and r²SCAN", "barrier_on_the_curves_eV": {"HSE06": 0.11, "DD-r²SCAN": 0.28, "HISS": 0.04, "r²SCAN": 0.25}, "Marcus's_barrier_eV": {"HSE06": 0.1, "DD-r²SCAN": 0.26, "HISS": 0.03, "r²SCAN": 0.23}, "emitted_light_eV": {"HSE06": 0.24, "DD-r²SCAN": 0.38}, "its_width_at_0_K_eV": {"HSE06": 0.1, "DD-r²SCAN": 0.1}, "absorbed_light_that_frees_the_carrier_eV": {"HSE06": 0.54, "HISS": 0.44}, "doubts_on_the_cross_section": "An attractive centre often captures much faster through its hydrogen-like states.", "direct_multiphonon_cross_section_at_300_K_cm²": {"HSE06": 7e-15, "DD-r²SCAN": 5.1e-17, "HISS": 6e-14, "r²SCAN": 1.5e-16}, "its_range_among_the_hybrids_in_decades": 3.1, "in_HSE06": {"coupling_eV_per_u½Å": 0.017, "coupling_taken_at": "Cr_Ga(0)", "Sommerfeld_factor_at_300_K": 3.6, "coefficient_at_300_K_cm³_per_s": 1.2e-07, "cross_section_cm²": {"150 K": 1.3e-15, "450 K": 1.4e-14}, "its_activation_energy_near_300_K_eV": 0.05}}, "agreement_between_methods": {"the_level_lies": {"in the gap's upper half": "HSE06 and DD-r²SCAN", "in the gap's lower half": "HISS", "outside the gap": "r²SCAN"}, "the_lower_barrier_on_the_curves_is": {"the electron's": "HSE06, DD-r²SCAN and r²SCAN", "the hole's": "HISS"}, "the_electron's_capture_is": {"inverted": "HSE06 and HISS", "not inverted": "DD-r²SCAN and r²SCAN"}, "the_hole's_capture_is": {"inverted": "HSE06, DD-r²SCAN, HISS and r²SCAN"}, "range_of_λ_among_the_hybrids_as_percent_of_its_mean": 6}, "atoms_in_HSE06": {"orbital_that_takes_the_carrier": "By Löwdin's projections at x = 0.5 and one k-point, which can make like atoms differ, it has 35% on Cr1 (mostly d), 13% on As4 (mostly p) and 13% on As3 (mostly p), and 8% on the half of the atoms that is furthest from the defect.", "bonds_and_near_distances_that_change_most_Å_from_0_to_-1": ["Ga2–As4 2.488 → 2.428", "As3–Ga1 2.488 → 2.428", "As2–Cr1 2.484 → 2.536", "As1–Cr1 2.474 → 2.525", "As1–In1 2.633 → 2.603", "As1–In2 2.634 → 2.604"], "columns": "atom | place at x = 0, in Å from the defect's middle | move to x = 1, in Å | moments at x = 0 and 1, in μB | Bader charges likewise", "nearest_atoms": ["Cr1 | 0.00 0.00 0.00 | 0.00 0.00 -0.13 | 3.41 3.73 | 1.02 0.97", "As1 | 0.00 -2.19 1.16 | 0.00 0.02 0.01 | -0.04 0.01 | -0.91 -0.90", "As2 | 0.00 2.19 1.17 | 0.00 -0.02 0.00 | -0.03 0.02 | -0.93 -0.91", "As3 | -2.05 0.00 -1.44 | -0.13 0.00 0.02 | -0.09 0.02 | -0.84 -0.91", "As4 | 2.05 0.00 -1.44 | 0.13 0.00 0.02 | -0.09 0.02 | -0.84 -0.91", "In1 | -2.05 -2.08 2.80 | 0.01 0.00 -0.03 | 0.00 0.01 | 0.82 0.83", "In2 | 2.05 -2.08 2.80 | -0.01 0.00 -0.03 | 0.00 0.01 | 0.82 0.83", "Ga1 | -4.16 0.00 -0.12 | -0.09 0.00 -0.03 | -0.01 0.01 | 0.81 0.82", "Ga2 | 4.16 0.00 -0.12 | 0.09 0.00 -0.03 | -0.01 0.01 | 0.81 0.82"]}, "curves_in_HSE06": {"columns": "x | Q in u½Å | the cell's energy in eV above its own minimum, of Cr_Ga(0) | of Cr_Ga(-1). Brackets mark a point that the curve leaves out, as one charge's electrons are changing their state there or before it, and a dash one that wasn't obtained.", "points": ["-4.43 | -13.16 | 2.575 | 3.389", "-3.22 | -9.58 | 1.393 | 2.096", "-2.10 | -6.26 | 0.599 | 1.164", "-1.02 | -3.03 | 0.141 | 0.512", "0.00 | 0.00 | 0.000 | 0.131", "0.25 | 0.74 | 0.008 | 0.075", "0.50 | 1.49 | 0.034 | 0.034", "0.75 | 2.23 | 0.075 | 0.009", "1.00 | 2.97 | 0.132 | 0.000", "2.02 | 6.00 | (0.470) | 0.151", "3.01 | 8.95 | – | 0.618", "3.98 | 11.83 | – | 1.412", "4.98 | 14.80 | – | 2.607"]}, "host_crystal": {"primitive_cell_Å": ["4.1530 0.0000 0.0000", "0.0000 4.1530 0.0000", "0.0000 0.0000 5.9224"], "supercell_matrix": [[3, -3, 0], [3, 3, 0], [0, 0, 3]], "nearest_image_Å": 17.6, "means_over_directions_in_HSE06": {"optical_permittivity": 11.64, "static_permittivity": 14.2, "mean_longitudinal_optical_phonon_meV": 32}, "masses_of_one_band_and_valley_in_HSE06": {"electron": {"density_of_states": 0.037, "harmonic_mean": 0.037}, "hole": {"density_of_states": 0.45, "harmonic_mean": 0.088}}}, "notes_on_the_results": {"notes_with_values_in_HSE06_unless_they_name_another_method": ["In r²SCAN the level lies outside the gap, so one of the two charges would give up its carrier to a band.", "In this host bonds that should be equal can come out slightly unequal. "]}, "run_times": ["HSE06 relaxation and search for lower electronic states in our DFT code, 3 runs (216 atoms): 89 to 98 s each on one H100.", "HSE06 in our DFT code: both charges' relaxations, the points of both curves, and the searches for lower electronic states (216 atoms): 679 s on one H100.", "HSE06 relaxation of the perfect supercell, and band edges in the primitive cell, in our DFT code (216 atoms): 17 s on one H100.", "HSE06 electron–phonon couplings with the band edges in our DFT code (216 atoms): 466 s on one H100.", "DD-r²SCAN in our DFT code: both charges' relaxations, the points of both curves, and the searches for lower electronic states (216 atoms): 972 s on one H100.", "DD-r²SCAN relaxation of the perfect supercell, and band edges in the primitive cell, in our DFT code (216 atoms): 21 s on one H100.", "HISS in our DFT code: both charges' relaxations, the points of both curves, and the searches for lower electronic states (216 atoms): 837 s on one H100.", "HISS relaxation of the perfect supercell, and band edges in the primitive cell, in our DFT code (216 atoms): 38 s on one H100.", "r²SCAN in our DFT code: both charges' relaxations, the points of both curves, and the searches for lower electronic states (216 atoms): 5,516 s on 32 vCPUs (AMD EPYC 9755).", "r²SCAN relaxation of the perfect supercell, and band edges in the primitive cell, in our DFT code (216 atoms): 124 s on 32 vCPUs (Intel Xeon)."]}